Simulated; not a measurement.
{"fragment": "C6H6", "formula": "C6H6", "covered_by": "CO*, 8 in the cell, or 7.9 a nm²", "abbreviations": {"C6H6": "benzene, C6H6"}, "face": "Rh(111)", "about": "Part of a network of reactions for the thermal atomic layer deposition of Rh on itself. The slab was cut from the crystal at rev-vdW-DF2's lattice (a = 3.811 Å), and is 6.6 Å thick, with its lowest 50% of atoms held. In rev-vdW-DF2's tests of this slab with Cl, CO and an adatom, a finer k-mesh than the energies' moved an energy of adsorption by up to 0.01 eV (0.6%), a wider cell (where the site was the same) by 0.04 eV (2.1%), and more held layers by 0.06 eV (3.0%), where the percentages are of those energies' mean size. The clean slab has no moment in rev-vdW-DF2, but r²SCAN+rVV10 has a magnetic state that is 3 meV an atom lower, which isn't used.", "method": "Plane-wave PAW DFT in our DFT code. rev-vdW-DF2 made the structures and vibrations, from starts that learned potentials proposed, and r²SCAN+rVV10, optB88-vdW and RPBE are single points on those structures. optB88-vdW is close kin to rev-vdW-DF2, so their agreement shows little. RPBE has no dispersion, so it binds large fragments too weakly, to the slab and to each other. A star marks what is adsorbed. Energies are electronic, with no zero-point energy unless they say so. PET-MAD ran with D3 dispersion. The slab is Rh64, with its lowest 32 atoms held, in a cell of 1.01 nm² by 22.5 Å, with a dipole correction. Its k-mesh is 2×2 shifted for structures and 3×3 shifted for energies, which are extrapolated from a Gaussian smearing of 0.2 eV. Each energy had a search for lower electronic states. rev-vdW-DF2's also tested for a magnet, and the other methods have spin only where it found one. In a bond or a structure the slab's atoms are marked (s) and the layer's (l), and z is from the slab's highest atom under the layer alone. Atoms count as bonded within 1.22 times the sum of their covalent radii plus 0.1 Å, and hollows of different stacking aren't told apart. Wavenumbers are with the slab held still, so by the reduced mass the stretch of a bond to one of its atoms is too low, by up to about half where that atom is much the lighter. The layer is held still too, so the stretch of a heavy atom's bond to one of its light atoms can be several times too low. The layer's copies are spectators, and whatever the equation names is added to them. Every structure has that same count, which stay whole on the slab but are arranged anew, and its energy is taken against the layer alone, as its own search arranged it, which needn't be the lowest way. What is added can squeeze the spectators into the rest of a small cell, which can cost more than on a wide face at this coverage. Only a metal atom that is added, bare or in a complex, may bond to spectators, and not if one of its ligands is their like. Any other bond to one counts as another species, and so as another step. Whether such a layer would form, or last at a process's temperature, isn't tested here.", "the_layer_alone_in_rev-vdW-DF2": {"copies_by_their_bonds": {"C to 3 Rh": 8}}, "known_errors": ["Against 9 binding energies of H, O and small molecules on Ru, Rh and Ir, derived from measurements, the mean absolute error was 0.33 eV (29% of the mean size) in rev-vdW-DF2, 0.49 (43%) in r²SCAN+rVV10, 0.33 (29%) in optB88-vdW and 0.29 (25%) in RPBE. In rev-vdW-DF2, all of them were too strong. RPBE's error is mostly that of NH₃ and two alkanes, which it binds too weakly or not at all. In rev-vdW-DF2, 7 differences between them of over 0.2 eV (0.61 on average) were 25% off, and 100% had the right sign. So rev-vdW-DF2 missed our pass mark (0.2 eV and 25%, with differences under 50% off and 85% right in sign). Trends between faces are barely tested. No measured case had a halogen, a precursor or a large ligand, or was on Mo or a compound.", "That check is of clean faces. Among spectators only two values were checked, water's binding among O on Ru and CO's barrier to burning among O on Rh (with 0.44 of a layer, against the measured 0.5), and the mean absolute error was 0.18 eV (20% of the mean size) in rev-vdW-DF2, 0.33 (37%) in r²SCAN+rVV10, 0.18 (21%) in optB88-vdW and 0.27 (30%) in RPBE. These are too few for a pass.", "A lower arrangement may exist. A fragment that is no step's reactant has seldom had such a start.", "Of 161 random states and tops on covered faces, a search twice as long from another seed found one lower by over 0.1 eV for 29 (18%), by 1.12 eV at most, and only a higher one for 25. It found one for 1 of the 2 that had none.", "In 14 random cases with no spin in the narrower cells, VASP's r²SCAN+rVV10 gave the saddles' heights over their two ends within 0.008 eV of this program's on average (1.0% of their mean size), and 0.04 eV at worst."], "search": "The learned potential PET-MAD relaxed 56 starts, and then 32 changes to the lowest. Some were set aside, as it broke up (2 starts). Another learned potential relaxed the lowest again. DFT relaxed 4 of the proposed structures.", "reaction": "C6H6(g) → C6H6*", "its_energy_eV": {"covered": {"rev-vdW-DF2": -1.8, "r²SCAN+rVV10": -2.38, "optB88-vdW": -1.63, "RPBE": 0.99, "range": "3.37 eV, 198% of their mean size (0.75 eV without RPBE)", "signs": "differ, but only by RPBE's"}, "clean": {"rev-vdW-DF2": -2.39, "r²SCAN+rVV10": -2.81, "optB88-vdW": -2.21, "RPBE": -0.61}}, "rise_from_the_clean_face_eV": {"rev-vdW-DF2": 0.59, "r²SCAN+rVV10": 0.42, "optB88-vdW": 0.58, "RPBE": 1.6, "range": "1.18 eV, 148% of their mean size (0.17 eV without RPBE)", "signs": "agree"}, "in_rev-vdW-DF2": {"bonded": "C to 1 Rh (×6)", "bonded_on_the_clean_face": "C to 1 Rh (×6)", "bonds_to_the_slab_Å": {"C1–Rh(s)": [2.21], "C3–Rh(s)": [2.21], "C5–Rh(s)": [2.25], "C7–Rh(s)": [2.22], "C9–Rh(s)": [2.22], "C11–Rh(s)": [2.26]}, "own_bonds_Å": {"C1–C3": 1.43, "C3–C5": 1.45, "C5–C7": 1.42, "C7–C9": 1.45, "C1–C11": 1.45, "C9–C11": 1.42}, "bader_charge_e": 0.23, "bader_charges_e": {"C1": -0.07, "C3": -0.07, "C5": -0.07, "C7": -0.07, "C9": -0.07, "C11": -0.07}, "work_function_eV": {"the_layer_alone": 7.17, "with_it": 6.28}, "wavenumbers_cm-1": "133 164 177 284 318 327 444 457 562 569 614 842 879 892 897 908 936 950 975 979 1030 1131 1133 1152 1310 1357 1390 1390 1447 1456 3088 3091 3108 3113 3130 3141", "to_the_nearest_spectators_Å": ["H10–O(l) 2.11", "H8–O(l) 2.15", "H2–O(l) 2.43"], "structure_Å": "C1 0.00 0.00 2.09; H2 -1.04 0.00 2.42; C3 0.72 -1.23 2.09; H4 0.21 -2.13 2.43; C5 2.17 -1.23 2.12; H6 2.68 -2.13 2.48; C7 2.87 0.01 2.16; H8 3.88 0.02 2.57; C9 2.13 1.26 2.16; H10 2.63 2.14 2.57; C11 0.71 1.26 2.12; H12 0.18 2.15 2.47; Rh(s) 0.22 -0.70 0.01; Rh(s) 2.90 -0.69 0.05; Rh(s) 1.55 1.62 0.05; O(l) 4.37 3.33 2.59; O(l) 5.88 0.80 2.61; O(l) -2.24 -2.11 2.52"}, "doubts": ["Some of these results are doubtful; see the notes after them."], "notes_on_the_results": {"doubts": ["In rev-vdW-DF2 1 of 2 starts of C6H6* on the clean face didn't stay as they were. The lowest of those became cyclo[CCHCHCHCHCH]* + H*, 0.62 eV above the given state, which may be short-lived."]}, "run_times": ["a search for a fragment's layers with the learned potential PET-MAD (104 atoms): 1,546 s on 16 vCPUs (AMD EPYC).", "anneals by molecular dynamics, and relaxations with a learned potential, and not DFT (80 atoms): 103 s on one shared H100.", "relaxations with a learned potential, and not DFT, 2 runs (80 to 92 atoms): 1 to 2 s each on one shared H100.", "rev-vdW-DF2 relaxation of a slab in our DFT code, 8 runs (80 to 92 atoms): 43 to 122 s each on 16 vCPUs (AMD EPYC, Intel Xeon).", "rev-vdW-DF2 single point on a slab in our DFT code, with a search for lower electronic states, 4 runs (80 to 92 atoms): 22 to 773 s each on 16 vCPUs (AMD EPYC, Intel Xeon).", "a search for a fragment's poses with the learned potential PET-MAD (76 atoms): 864 s on 16 vCPUs (AMD EPYC).", "a search for a fragment's poses among spectators with the learned potential PET-MAD (92 atoms): 420 s on 16 vCPUs (AMD EPYC).", "r²SCAN+rVV10 single point on a slab in our DFT code, with a search for lower electronic states, 2 runs (80 to 92 atoms): 198 to 222 s each on 16 vCPUs (AMD EPYC, Intel Xeon).", "optB88-vdW single point on a slab in our DFT code, with a search for lower electronic states, 2 runs (80 to 92 atoms): 42 to 78 s each on 16 vCPUs (AMD EPYC).", "RPBE single point on a slab in our DFT code, with a search for lower electronic states, 2 runs (80 to 92 atoms): 61 to 108 s each on 16 vCPUs (Intel Xeon).", "rev-vdW-DF2 force constants of an adsorbate by finite differences in our DFT code, 2 runs (92 atoms): 476 to 1,443 s each on 16 vCPUs (AMD EPYC, Intel Xeon)."]}